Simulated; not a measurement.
{"material": "YNi₃ on In₂AsP(110)", "family": "metallic compounds on III–V and II–VI semiconductors", "design": {"semiconductor": "In2AsP", "face": "(110)", "contact": "YNi3"}, "name": "YNi₃ on In₂AsP(110)", "semiconductor": "In2AsP", "semiconductor_face": "(110)", "contact": "YNi3", "contact_structure": "relaxed from COD 2310248", "contact_space_group": "R-3m", "spin": "none, so any magnetic order is left out", "terminating_element": null, "segregated_element": null, "method": "Periodic cells of alternating semiconductor and contact, each with two interfaces and its own orientation of the contact, which takes the strain. The learned potential PET-MAD chose each cell's endings and arrangement. Our DFT code then relaxed all but the semiconductor's middle in r²SCAN (PAW, 480 eV). A barrier joins r²SCAN's Fermi level to the bulk's HSE06 band edges through the electrostatic potential in that middle, with spin–orbit coupling in the valence edge. It and the interface energy are means of the cell's two interfaces. The interface energy is against the bulk semiconductor and the strained contact, whose strain energy is the learned potential's, at the chemical potentials given, which are in the middle of any range that is left free, and against the pure element for any added atoms. That with no reservoir has each cell at the potentials that favour it least, of those that the two crystals allow with the difference between the two mixed elements held as given. A relaxation has settled once its forces are under 0.12 eV/Å and the next step promises under 0.03 eV, or once they are under 0.35 eV/Å and two steps have gained under 0.03 eV.", "check_against_measurements": {"summary": "This method failed its comparison with measurements on such contacts. Against 47 published barriers of cleanly laid contacts on III–V crystals, nearly all pure metals and two on an antimony-covered face, it was 0.30 eV off (root mean square), and 0.19 eV too low on average. The difference between two contacts on one crystal was 0.22 eV off, which is worse than the 0.17 eV of predicting none, though the difference between two semiconductors under one metal did beat that. These compounds, the ordered alloys and interface energies are unchecked. So these values are this method's, and aren't known to be a real contact's.", "properties": {}}, "notes": ["arsenic's chemical potential is against its layers as r²SCAN relaxed them, which lie much further apart than in grey arsenic", "every interface is clean and at 0 K; the search lets the outer 3 to 4 Å of each crystal mix, which for a reactive metal can take up most or all of the contact, as that may be only 11 Å thick", "the search is short and can miss the lowest arrangement, and the barriers have no image lowering or band bending", "the k-mesh is shifted to leave out the zone's centre, so states at a band's very edge aren't sampled; a negative barrier means that the Fermi level lies in the band, and its size is rough", "VASP supplied the band edges' small steps from the k-mesh to the true extrema, and the spin–orbit shift", "the two mixed elements' chemical potentials differ as the energies of formation of InAs and InP do, or as nearly as the contact allows", "In₂AsP is an ordered crystal, which stands for the alloy with equal parts"], "caution": "Some of these results are doubtful; see the notes after them.", "electron_barrier_eV": -0.22, "hole_barrier_eV": 0.97, "hse06_band_gap_eV": 0.75, "interface_energy_J_per_m2": -0.27, "interface_energy_with_no_reservoir_J_per_m2": 0.15, "values_are": "means over the cells", "cells_without_a_result": 0, "barrier_standard_error_eV": 0.14, "barrier_standard_error_is": "from the 0.14 eV by which such a contact's cells usually scatter", "chemical_potentials_against_the_elements_eV": {"In": -0.37, "As": -0.39, "P": -0.37, "Y": -0.72, "Ni": -0.24}, "cells": [{"contact_face": "(0001)", "contact_strains_percent": [-0.5, -2.6], "area_angstrom2": 102.0, "formula": "As25In50Ni93P28Y37", "electron_barrier_eV": -0.22, "hole_barrier_eV": 0.97, "interface_energy_J_per_m2": -0.27, "k_mesh": [4, 2, 1], "largest_force_eV_per_angstrom": 0.062, "relaxation_settled": true, "thickest_mixed_layer_angstrom": 2.7, "contact_atoms": 130, "contact_atoms_over_3.6_angstrom_from_the_semiconductors": 92, "structure_from_the_learned_potential": {"lattice_angstrom": [[-8.496, 0.0, 0.0], [-4.248, -12.002, 0.0], [-1.845, 2.449, 45.696]], "species": ["Ni", "Ni", "Ni", "Ni", "Ni", "Ni", "Ni", "Ni", "Ni", "Ni", "Ni", "Ni", "Ni", "Ni", "Ni", "Y", "Y", "Y", "Y", "Y", "Ni", "As", "Ni", "P", "Ni", "Ni", "Y", "Y", "P", "Y", "P", "P", "In", "In", "Y", "As", "As", "In", "As", "In", "In", "As", "In", "P", "In", "In", "P", "In", "P", "P", "In", "As", "As", "As", "As", "In", "In", "In", "In", "In", "P", "In", "P", "In", "P", "In", "P", "As", "As", "As", "As", "In", "In", "In", "In", "In", "P", "In", "P", "In", "P", "In", "P", "As", "As", "As", "As", "In", "In", "In", "In", "In", "P", "In", "P", "In", "P", "In", "P", "In", "In", "In", "In", "As", "As", "As", "As", "P", "In", "P", "P", "P", "In", "In", "In", "In", "In", "As", "In", "In", "As", "As", "As", "Y", "In", "Y", "In", "In", "P", "P", "Y", "In", "Ni", "Ni", "Ni", "Ni", "P", "P", "Y", "Y", "Y", "Y", "Y", "Ni", "Ni", "Ni", "Ni", "Ni", "Ni", "Ni", "Ni", "Ni", "Ni", "Ni", "Ni", "Ni", "Ni", "Ni", "Ni", "Ni", "Ni", "Ni", "Ni", "Y", "Y", "Y", "Y", "Y", "Ni", "Ni", "Ni", "Ni", "Ni", "Ni", "Ni", "Ni", "Ni", "Ni", "Ni", "Ni", "Ni", "Ni", "Ni", "Ni", "Ni", "Ni", "Ni", "Ni", "Y", "Y", "Y", "Y", "Y", "Ni", "Ni", "Ni", "Ni", "Ni", "Y", "Y", "Y", "Y", "Y", "Ni", "Ni", "Ni", "Ni", "Ni", "Ni", "Ni", "Ni", "Ni", "Ni", "Ni", "Ni", "Ni", "Ni", "Ni", "Ni", "Ni", "Ni", "Ni", "Ni", "Y", "Y", "Y", "Y", "Y", "Ni", "Ni", "Ni", "Ni", "Ni"], "cartesian_positions_angstrom": [[-4.817, -3.678, -15.823], [-6.995, -9.706, -15.841], [-2.694, -0.119, -15.813], [-9.121, -10.971, -15.791], [-6.962, -4.912, -15.773], [-4.851, -8.479, -15.734], [-7.001, -7.319, -15.735], [-11.272, -9.764, -15.709], [-9.081, -6.235, -15.688], [-6.932, -2.495, -15.683], [-6.957, -0.161, -15.685], [-2.737, -7.403, -15.659], [-2.714, -5.016, -15.633], [-0.523, -1.336, -15.611], [-2.617, -2.53, -15.554], [-5.066, -10.828, -14.241], [-9.044, -8.872, -14.219], [-5.073, -6.06, -14.184], [-8.98, -4.064, -14.07], [-4.499, -0.991, -14.023], [-5.974, -3.497, -13.795], [-3.555, -3.758, -13.771], [-6.247, -8.409, -13.774], [-1.637, -1.407, -13.64], [-10.726, -11.019, -13.68], [-10.442, -6.443, -13.64], [-7.544, -1.536, -12.529], [-3.611, -8.384, -12.354], [-6.831, -9.567, -12.059], [-7.887, -6.805, -12.013], [-6.858, -4.309, -11.989], [-12.097, -10.986, -11.862], [-9.391, -10.772, -11.446], [-2.459, -5.411, -11.415], [-1.924, -0.092, -11.114], [-4.298, -1.405, -9.92], [-4.057, -7.398, -9.693], [-6.357, -3.194, -9.666], [-8.595, -1.703, -9.629], [-2.241, -3.294, -9.588], [-6.359, -8.791, -9.497], [-8.534, -7.285, -9.382], [-10.438, -9.107, -9.376], [-6.382, -10.528, -7.565], [-4.268, -0.061, -7.538], [-0.018, -0.043, -7.508], [-6.282, -4.474, -7.462], [-4.199, -5.992, -7.433], [-10.638, -10.602, -7.358], [-2.15, -4.495, -7.351], [-8.461, -5.811, -7.294], [-8.496, -7.501, -5.309], [-4.248, -7.501, -5.309], [-4.248, -1.5, -5.309], [-8.496, -1.5, -5.309], [-10.62, -9.049, -5.309], [-6.372, -9.049, -5.309], [-6.372, -3.048, -5.309], [-2.124, -3.048, -5.309], [-8.496, -5.954, -3.186], [-10.62, -10.502, -3.186], [-4.248, -5.954, -3.186], [-6.372, -10.502, -3.186], [-8.496, -11.955, -3.186], [-6.372, -4.501, -3.186], [-4.248, -11.955, -3.186], [-2.124, -4.501, -3.186], [-8.496, -7.501, -1.062], [-4.248, -7.501, -1.062], [-4.248, -1.5, -1.062], [-8.496, -1.5, -1.062], [-10.62, -9.049, -1.062], [-6.372, -9.049, -1.062], [-6.372, -3.048, -1.062], [-2.124, -3.048, -1.062], [-8.496, -5.954, 1.062], [-10.62, -10.502, 1.062], [-4.248, -5.954, 1.062], [-6.372, -10.502, 1.062], [-8.496, -11.955, 1.062], [-6.372, -4.501, 1.062], [-4.248, -11.955, 1.062], [-2.124, -4.501, 1.062], [-8.496, -7.501, 3.186], [-4.248, -7.501, 3.186], [-4.248, -1.5, 3.186], [-8.496, -1.5, 3.186], [-10.62, -9.049, 3.186], [-6.372, -9.049, 3.186], [-6.372, -3.048, 3.186], [-2.124, -3.048, 3.186], [-8.496, -5.954, 5.309], [-10.62, -10.502, 5.309], [-4.248, -5.954, 5.309], [-6.372, -10.502, 5.309], [-8.496, -11.955, 5.309], [-6.372, -4.501, 5.309], [-4.248, -11.955, 5.309], [-2.124, -4.501, 5.309], [-10.618, -9.022, 7.375], [-2.114, -3.02, 7.388], [-6.394, -9.052, 7.415], [-6.388, -3.044, 7.419], [-4.267, -7.501, 7.444], [-4.255, -1.512, 7.45], [-8.493, -1.481, 7.468], [-8.495, -7.479, 7.487], [-10.613, -10.525, 9.458], [-4.221, -5.874, 9.496], [-2.105, -4.43, 9.515], [-6.402, -10.631, 9.526], [-6.4, -4.474, 9.588], [-4.315, -0.055, 9.62], [-8.525, -5.941, 9.622], [-8.458, -0.016, 9.645], [-6.471, -9.082, 11.485], [-10.592, -9.111, 11.556], [-4.156, -7.442, 11.609], [-6.475, -3.133, 11.759], [-2.261, -3.396, 11.866], [-4.356, -1.514, 11.886], [-8.527, -7.268, 11.917], [-8.523, -1.376, 11.961], [-2.285, -0.383, 13.38], [-2.389, -5.925, 13.444], [-6.086, -6.837, 13.526], [-9.207, -10.486, 13.619], [-12.067, -10.994, 13.699], [-6.065, -4.189, 14.092], [-6.004, -9.729, 14.137], [-5.432, -1.429, 14.908], [-9.58, -3.716, 15.406], [-6.656, -8.412, 15.817], [-10.659, -10.816, 15.87], [-2.211, -6.371, 15.902], [-7.021, -3.464, 15.924], [-2.752, -1.561, 15.898], [-9.572, -8.483, 16.135], [-3.967, -8.581, 16.181], [-4.134, -4.275, 16.172], [-7.809, -10.824, 16.358], [-7.96, -6.072, 16.354], [-8.379, -0.94, 16.378], [-3.945, -1.32, 17.771], [-6.066, -2.449, 17.829], [-1.85, -2.512, 17.81], [-5.991, -0.099, 17.84], [-5.951, -7.27, 17.849], [-8.055, -8.469, 17.874], [-1.757, -4.917, 17.858], [-10.195, -9.714, 17.928], [-8.195, -3.614, 17.944], [-5.926, -9.658, 17.945], [-3.837, -10.829, 17.955], [-3.85, -6.187, 17.938], [-6.052, -4.87, 17.964], [-10.209, -7.306, 17.996], [-1.771, -0.077, 18.03], [-5.27, -10.857, 19.904], [-9.477, -8.514, 19.915], [-5.311, -6.13, 19.877], [-9.653, -3.664, 19.859], [-5.293, -1.284, 19.839], [-8.155, -1.28, 19.817], [-8.091, -10.897, 19.818], [-3.813, -8.494, 19.808], [-8.133, -6.054, 19.824], [-3.933, -3.712, 19.731], [-6.677, -8.441, 19.881], [-2.434, -6.049, 19.907], [-6.72, -3.625, 19.885], [-2.524, -1.364, 19.88], [-10.887, -10.924, 19.898], [-3.86, -10.89, 21.853], [-8.099, -8.485, 21.869], [-3.875, -6.086, 21.845], [-8.14, -3.675, 21.829], [-3.886, -1.286, 21.851], [-1.757, -0.093, 21.845], [-10.234, -9.695, 21.874], [-5.994, -7.283, 21.877], [-1.751, -4.881, 21.876], [-6.006, -2.478, 21.859], [-5.991, -9.679, 21.862], [-10.236, -7.285, 21.865], [-6.006, -4.876, 21.84], [-1.76, -2.478, 21.874], [-5.991, -0.094, 21.877], [-8.126, -1.282, 23.246], [-8.113, -10.897, 23.243], [-3.866, -8.492, 23.239], [-8.116, -6.074, 23.242], [-3.878, -3.683, 23.216], [-5.281, -10.891, 23.928], [-9.525, -8.488, 23.946], [-5.28, -6.076, 23.933], [-9.533, -3.677, 23.939], [-5.278, -1.291, 23.959], [-6.69, -8.485, 24.625], [-2.446, -6.082, 24.619], [-6.683, -3.672, 24.628], [-2.446, -1.295, 24.655], [-10.932, -10.894, 24.647], [-4.572, -9.691, 26.007], [-8.812, -7.279, 26.014], [-4.565, -4.881, 26.014], [-8.806, -2.478, 26.014], [-4.554, -0.083, 26.022], [-0.316, -0.077, 26.008], [-8.801, -9.7, 26.018], [-4.568, -7.286, 26.004], [-8.813, -4.88, 25.99], [-4.557, -2.491, 26.049], [-6.686, -10.889, 26.02], [-10.95, -8.49, 26.028], [-6.687, -6.077, 26.014], [-2.444, -3.688, 26.039], [-6.672, -1.28, 26.073], [-8.151, -1.24, 27.978], [-8.05, -10.95, 28.016], [-3.931, -8.507, 27.982], [-8.089, -6.018, 27.964], [-3.862, -3.721, 28.034], [-6.663, -3.63, 28.046], [-2.42, -1.318, 28.125], [-10.921, -10.897, 28.092], [-6.706, -8.482, 28.022], [-2.451, -6.11, 28.023], [-5.296, -10.89, 28.019], [-9.525, -8.508, 27.962], [-5.271, -6.082, 27.997], [-9.508, -3.702, 27.986], [-5.146, -1.251, 28.04]]}, "structure_relaxed_in_r2scan": {"lattice_angstrom": [[-8.496, 0.0, 0.0], [-4.248, -12.002, 0.0], [-1.85, 2.443, 45.711]], "species": ["Ni", "Ni", "Ni", "Ni", "Ni", "Ni", "Ni", "Ni", "Ni", "Ni", "Ni", "Ni", "Ni", "Ni", "Ni", "Y", "Y", "Y", "Y", "Y", "Ni", "As", "Ni", "P", "Ni", "Ni", "Y", "Y", "P", "Y", "P", "P", "In", "In", "Y", "As", "As", "In", "As", "In", "In", "As", "In", "P", "In", "In", "P", "In", "P", "P", "In", "As", "As", "As", "As", "In", "In", "In", "In", "In", "P", "In", "P", "In", "P", "In", "P", "As", "As", "As", "As", "In", "In", "In", "In", "In", "P", "In", "P", "In", "P", "In", "P", "As", "As", "As", "As", "In", "In", "In", "In", "In", "P", "In", "P", "In", "P", "In", "P", "In", "In", "In", "In", "As", "As", "As", "As", "P", "In", "P", "P", "P", "In", "In", "In", "In", "In", "As", "In", "In", "As", "As", "As", "Y", "In", "Y", "In", "In", "P", "P", "Y", "In", "Ni", "Ni", "Ni", "Ni", "P", "P", "Y", "Y", "Y", "Y", "Y", "Ni", "Ni", "Ni", "Ni", "Ni", "Ni", "Ni", "Ni", "Ni", "Ni", "Ni", "Ni", "Ni", "Ni", "Ni", "Ni", "Ni", "Ni", "Ni", "Ni", "Y", "Y", "Y", "Y", "Y", "Ni", "Ni", "Ni", "Ni", "Ni", "Ni", "Ni", "Ni", "Ni", "Ni", "Ni", "Ni", "Ni", "Ni", "Ni", "Ni", "Ni", "Ni", "Ni", "Ni", "Y", "Y", "Y", "Y", "Y", "Ni", "Ni", "Ni", "Ni", "Ni", "Y", "Y", "Y", "Y", "Y", "Ni", "Ni", "Ni", "Ni", "Ni", "Ni", "Ni", "Ni", "Ni", "Ni", "Ni", "Ni", "Ni", "Ni", "Ni", "Ni", "Ni", "Ni", "Ni", "Ni", "Y", "Y", "Y", "Y", "Y", "Ni", "Ni", "Ni", "Ni", "Ni"], "cartesian_positions_angstrom": [[-4.817, -3.668, -15.819], [-6.992, -9.698, -15.854], [-2.688, -0.115, -15.816], [-9.112, -10.962, -15.788], [-6.946, -4.905, -15.781], [-4.846, -8.469, -15.745], [-6.993, -7.308, -15.736], [-11.276, -9.756, -15.722], [-9.078, -6.228, -15.683], [-6.925, -2.486, -15.692], [-6.954, -0.148, -15.695], [-2.735, -7.403, -15.656], [-2.708, -5.018, -15.632], [-0.5, -1.329, -15.621], [-2.609, -2.519, -15.555], [-5.063, -10.808, -14.254], [-9.039, -8.836, -14.239], [-5.048, -6.059, -14.184], [-8.971, -4.049, -14.078], [-4.533, -0.987, -14.052], [-5.984, -3.48, -13.786], [-3.543, -3.748, -13.781], [-6.221, -8.39, -13.777], [-1.681, -1.391, -13.709], [-10.736, -10.996, -13.691], [-10.448, -6.428, -13.635], [-7.572, -1.525, -12.544], [-3.584, -8.392, -12.334], [-6.843, -9.524, -12.084], [-7.885, -6.778, -12.019], [-6.871, -4.281, -11.981], [-12.151, -10.997, -11.881], [-9.362, -10.778, -11.516], [-2.447, -5.385, -11.421], [-1.977, -0.074, -11.156], [-4.283, -1.46, -9.852], [-4.043, -7.395, -9.691], [-6.376, -3.184, -9.664], [-8.623, -1.7, -9.646], [-2.271, -3.301, -9.555], [-6.356, -8.794, -9.518], [-8.541, -7.291, -9.39], [-10.423, -9.149, -9.43], [-6.383, -10.514, -7.54], [-4.264, -0.058, -7.549], [-0.028, -0.038, -7.538], [-6.285, -4.477, -7.443], [-4.198, -5.997, -7.444], [-10.637, -10.596, -7.356], [-2.138, -4.518, -7.318], [-8.451, -5.82, -7.31], [-8.496, -7.501, -5.309], [-4.248, -7.501, -5.309], [-4.248, -1.5, -5.309], [-8.496, -1.5, -5.309], [-10.62, -9.049, -5.309], [-6.372, -9.049, -5.309], [-6.372, -3.048, -5.309], [-2.124, -3.048, -5.309], [-8.496, -5.954, -3.186], [-10.62, -10.502, -3.186], [-4.248, -5.954, -3.186], [-6.372, -10.502, -3.186], [-8.496, -11.955, -3.186], [-6.372, -4.501, -3.186], [-4.248, -11.955, -3.186], [-2.124, -4.501, -3.186], [-8.496, -7.501, -1.062], [-4.248, -7.501, -1.062], [-4.248, -1.5, -1.062], [-8.496, -1.5, -1.062], [-10.62, -9.049, -1.062], [-6.372, -9.049, -1.062], [-6.372, -3.048, -1.062], [-2.124, -3.048, -1.062], [-8.496, -5.954, 1.062], [-10.62, -10.502, 1.062], [-4.248, -5.954, 1.062], [-6.372, -10.502, 1.062], [-8.496, -11.955, 1.062], [-6.372, -4.501, 1.062], [-4.248, -11.955, 1.062], [-2.124, -4.501, 1.062], [-8.496, -7.501, 3.186], [-4.248, -7.501, 3.186], [-4.248, -1.5, 3.186], [-8.496, -1.5, 3.186], [-10.62, -9.049, 3.186], [-6.372, -9.049, 3.186], [-6.372, -3.048, 3.186], [-2.124, -3.048, 3.186], [-8.496, -5.954, 5.309], [-10.62, -10.502, 5.309], [-4.248, -5.954, 5.309], [-6.372, -10.502, 5.309], [-8.496, -11.955, 5.309], [-6.372, -4.501, 5.309], [-4.248, -11.955, 5.309], [-2.124, -4.501, 5.309], [-10.62, -9.033, 7.4], [-2.112, -3.019, 7.395], [-6.394, -9.058, 7.432], [-6.384, -3.045, 7.432], [-4.268, -7.504, 7.43], [-4.254, -1.51, 7.441], [-8.49, -1.48, 7.449], [-8.496, -7.483, 7.475], [-10.615, -10.548, 9.464], [-4.222, -5.872, 9.496], [-2.097, -4.452, 9.481], [-6.397, -10.626, 9.514], [-6.394, -4.47, 9.579], [-4.299, -0.064, 9.642], [-8.513, -5.954, 9.639], [-8.466, -0.037, 9.662], [-6.474, -9.086, 11.492], [-10.594, -9.124, 11.572], [-4.162, -7.452, 11.58], [-6.46, -3.12, 11.777], [-2.228, -3.418, 11.848], [-4.308, -1.542, 11.872], [-8.553, -7.257, 11.942], [-8.544, -1.422, 11.943], [-2.26, -0.41, 13.431], [-2.504, -5.862, 13.462], [-6.063, -6.835, 13.522], [-9.179, -10.448, 13.64], [-12.103, -10.92, 13.735], [-6.03, -4.169, 14.1], [-6.045, -9.725, 14.11], [-5.403, -1.423, 14.956], [-9.568, -3.708, 15.407], [-6.62, -8.416, 15.802], [-10.678, -10.816, 15.846], [-2.222, -6.36, 15.887], [-7.006, -3.49, 15.922], [-2.718, -1.521, 15.937], [-9.593, -8.48, 16.147], [-3.967, -8.548, 16.204], [-4.115, -4.262, 16.184], [-7.81, -10.81, 16.369], [-7.962, -6.087, 16.34], [-8.355, -0.946, 16.4], [-3.96, -1.328, 17.763], [-6.074, -2.446, 17.828], [-1.846, -2.522, 17.801], [-5.991, -0.101, 17.84], [-5.951, -7.262, 17.852], [-8.055, -8.464, 17.857], [-1.744, -4.92, 17.874], [-10.208, -9.72, 17.913], [-8.194, -3.621, 17.933], [-5.935, -9.661, 17.956], [-3.844, -10.826, 17.95], [-3.859, -6.175, 17.942], [-6.054, -4.865, 17.956], [-10.222, -7.304, 17.988], [-1.778, -0.081, 18.015], [-5.27, -10.873, 19.907], [-9.491, -8.513, 19.913], [-5.319, -6.132, 19.884], [-9.645, -3.666, 19.864], [-5.287, -1.284, 19.838], [-8.144, -1.284, 19.825], [-8.102, -10.884, 19.813], [-3.819, -8.49, 19.789], [-8.14, -6.068, 19.809], [-3.926, -3.711, 19.727], [-6.682, -8.43, 19.885], [-2.428, -6.05, 19.915], [-6.726, -3.636, 19.888], [-2.522, -1.364, 19.882], [-10.893, -10.916, 19.901], [-3.86, -10.895, 21.858], [-8.105, -8.488, 21.874], [-3.878, -6.086, 21.842], [-8.143, -3.678, 21.837], [-3.891, -1.291, 21.846], [-1.763, -0.097, 21.848], [-10.236, -9.694, 21.878], [-5.994, -7.284, 21.875], [-1.752, -4.879, 21.881], [-6.011, -2.478, 21.862], [-5.993, -9.679, 21.856], [-10.241, -7.289, 21.868], [-6.01, -4.873, 21.846], [-1.762, -2.476, 21.871], [-5.996, -0.097, 21.875], [-8.129, -1.284, 23.251], [-8.113, -10.896, 23.238], [-3.867, -8.491, 23.23], [-8.119, -6.076, 23.235], [-3.879, -3.684, 23.213], [-5.283, -10.89, 23.926], [-9.525, -8.49, 23.956], [-5.281, -6.077, 23.933], [-9.537, -3.673, 23.946], [-5.275, -1.291, 23.958], [-6.689, -8.483, 24.633], [-2.444, -6.081, 24.626], [-6.684, -3.673, 24.639], [-2.451, -1.294, 24.666], [-10.931, -10.895, 24.655], [-4.568, -9.69, 26.007], [-8.813, -7.278, 26.02], [-4.558, -4.883, 26.02], [-8.806, -2.475, 26.019], [-4.554, -0.087, 26.035], [-0.313, -0.078, 26.008], [-8.796, -9.702, 26.021], [-4.564, -7.285, 26.004], [-8.816, -4.878, 25.996], [-4.559, -2.495, 26.055], [-6.681, -10.887, 26.023], [-10.948, -8.489, 26.028], [-6.687, -6.077, 26.01], [-2.445, -3.691, 26.046], [-6.67, -1.285, 26.068], [-8.138, -1.233, 27.979], [-8.051, -10.95, 28.014], [-3.929, -8.504, 27.986], [-8.09, -6.007, 27.965], [-3.877, -3.719, 28.046], [-6.666, -3.637, 28.067], [-2.433, -1.317, 28.138], [-10.927, -10.899, 28.1], [-6.709, -8.48, 28.032], [-2.454, -6.102, 28.038], [-5.306, -10.895, 28.02], [-9.533, -8.52, 27.968], [-5.276, -6.082, 27.999], [-9.518, -3.698, 27.995], [-5.161, -1.258, 28.046]]}}], "notes_on_the_results": {"notes": ["at electron barriers under 0.10 eV the Fermi level is inside r²SCAN's own conduction band, whose electrons may hold the barrier up", "in its cell the two crystals have mixed, so the interface isn't abrupt: the barrier there is that of the mixed layer found, and not of the contact's own crystal and face, and the interface energy includes the heat of that reaction, as far as this thin cell and short search let it go", "the search could add or remove atoms at the chemical potentials given, as if from a reservoir, and the interface energy includes what that gained; had the two crystals been their only source, with pure elements left over or the alloy's proportions shifted, the same cells would give 0.15 J/m², or less if those elements reacted in turn"]}, "run_times": ["structure search with the learned potential PET-MAD (233 atoms): 1,289 s on 16 vCPUs (AMD EPYC).", "r²SCAN relaxation in our DFT code (233 atoms): 330 s on 60 vCPUs (AMD EPYC).", "r²SCAN single point in our DFT code (233 atoms): 1,236 s on 60 vCPUs (AMD EPYC)."]}